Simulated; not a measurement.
{"material": "amorphous SiO₂/largely crystalline HfO₂ with an oxide layer of 75% Ti and 25% Be", "family": "dipole layers between amorphous silica and largely crystalline hafnia", "design": {"dopant": "Ti", "codopant": "Be", "share": 25}, "added_cations_1e14_per_cm2": {"Be": 1.81, "Ti": 5.44}, "method": "Learned potentials made this structure. NEP89 quenched the two films, and PET-MAD relaxed them, and then, with every mass set to 25 u, melted the middle of the stack at 5000 K, held it at 3200 K for 4.5 ps, cooled it to 1400 K in 9 ps and then to 100 K, and relaxed it. r²SCAN at 500 eV (PAW, Γ point, dipole correction) then relaxed it for up to 12 steps, towards 0.12 eV/Å. Atoms tagged 0 stayed where the potentials put them, and those tagged 2 moved as one body. The undoped stacks' and crystalline oxides' values were calculated beforehand in the DFT code, with the same PAW files. A threshold shift is the vacuum step of a blank, which is the same stack with a layer of HfO₂, less this stack's.", "check_against_measurements": "This method missed its check: for six elements, differences between mean shifts were 0.32 V off, where 0.25 was allowed and predicting no change gives 0.44. That supports a large change's direction, and not its size. The other quantities are unchecked. No measured shift was compared for Be. Measured with Ti alone, in other stacks: about +0.25 V for 1 nm of its oxide (Maeng et al., Applied Physics Letters 96, 082905, 2010).", "limits": "There is no silicon channel, gate metal or fixed charge, and the layer was put at the interface by hand. The potentials have no explicit long-range electrostatics. PET-MAD's energies favour large dipoles more than r²SCAN's do, so it probably exaggerates differences between layers. The slab's free faces can set its gap. The melt's height is fixed by an assumed volume for each oxide, which the added thickness mostly repeats.", "note": "This is one small glass. Its step scatters from glass to glass by 0.6 to 1.2 V, depending on the layer, so only the mean of many is a prediction. A state's shares are as the DFT code divides it among the atoms, and another division would give other shares.", "zero_of_the_shifts": "The blank only adds HfO₂ to HfO₂, which should shift nothing, yet its vacuum step lies 0.26 ± 0.05 V from that of the stack with no layer, for an unknown cause. So the zero of these shifts is unsure by about that much, and those from the blank were mostly more negative than the measured ones. This layer's mean shift is negative from the blank and positive from the stack with no layer, so the calculation doesn't show which way it moves a threshold.", "threshold_shift_of_all_cells_V": {"mean": -0.066, "standard_error": 0.066, "cells": 126, "mean_from_the_stack_with_no_layer": 0.199}, "r2SCAN": {"vacuum_step_hafnia_less_silica_eV": -1.403, "slab_gap_eV": 3.211, "highest_filled_state_shares": {"O": 0.93, "Si": 0.03, "Hf": 0.0, "Ti": 0.02, "Be": 0.02}, "lowest_empty_state_shares": {"O": 0.19, "Si": 0.0, "Hf": 0.05, "Ti": 0.76, "Be": 0.0}, "threshold_shift_V": 0.034, "largest_force_left_eV_per_angstrom": 0.098, "dopants": {"Be": {"effective_coordination_number": 3.45, "oxygen_bond_angstrom": 1.592, "share_of_its_oxygens_on_Si": 0.29, "share_of_its_oxygens_on_Hf": 0.29}, "Ti": {"effective_coordination_number": 4.98, "oxygen_bond_angstrom": 1.92, "share_of_its_oxygens_on_Si": 0.19, "share_of_its_oxygens_on_Hf": 0.65}}, "Si_O_Si_bridges": 43, "oxygens_on_one_Si": 9, "O_O_bonds": 0}, "structure_from_the_learned_potentials": {"cell_angstrom": [10.5, 10.5, 28.0], "elements": "O O Si O O O O Si Si O O Si O O O Si O O Si Si Si O O Si O O O Si O O Si Si O O O O O Si Si O O O Si Si O O Si O O Si O O O O O O O O O Si O Si Si O O O O Si Si O O Si Hf O O O Hf Hf O O O Hf O Hf O Hf Hf O O Hf Hf O O O O Hf O O O O Hf Hf O Hf Hf O O O O O O O O O Hf Hf Hf Hf O O O O O Hf O O Hf O O O O Hf O O O Hf Hf O O O Hf O O O Ti O Ti Ti O O Ti O O Ti O O O O Be O O O Ti Be O O", "tags": "1000101110101100011011011111001100111011010100010001010111100101000010001122121211112122222221222112121221121122111212221221111111121222112212211111111111111111111111", "positions_angstrom": [[7.335, 3.876, 10.386], [0.514, 7.755, 7.801], [7.578, 5.099, 5.84], [5.448, 2.96, 7.194], [9.558, 2.534, 10.567], [6.96, 9.418, 5.623], [1.02, 6.666, 11.475], [8.638, 3.631, 11.388], [2.651, 0.52, 9.306], [1.35, 4.02, 5.255], [9.988, 10.399, 10.908], [0.034, 3.964, 6.24], [1.258, 1.319, 9.577], [5.066, 0.327, 12.938], [3.249, 5.728, 5.486], [6.077, 6.374, 8.094], [7.47, 6.648, 5.266], [9.825, 6.26, 9.47], [10.155, 1.157, 9.895], [3.808, 7.034, 6.25], [5.865, 4.511, 10.424], [8.192, 3.18, 12.863], [5.039, 7.69, 5.421], [1.246, 2.318, 14.46], [3.621, 7.062, 10.755], [7.807, 9.551, 9.953], [5.804, 0.805, 10.441], [5.167, 7.524, 10.723], [6.71, 7.757, 7.527], [0.316, 5.029, 7.431], [6.402, 10.143, 9.464], [3.02, 3.511, 12.392], [4.504, 6.445, 7.624], [2.979, 3.756, 7.327], [7.96, 7.505, 17.301], [3.326, 0.101, 10.731], [9.36, 5.086, 11.656], [4.164, 3.02, 8.151], [9.941, 6.482, 11.073], [10.143, 2.219, 14.709], [4.05, 3.232, 5.003], [1.975, 5.978, 9.145], [5.555, 2.891, 5.588], [8.728, 9.41, 11.296], [9.461, 0.794, 8.434], [3.743, 1.508, 8.559], [9.966, 0.881, 6.904], [7.945, 9.85, 12.589], [0.534, 10.145, 6.592], [2.902, 4.169, 5.736], [2.411, 9.718, 8.331], [6.009, 6.191, 9.743], [6.595, 4.036, 5.076], [5.362, 4.837, 11.871], [0.008, 2.388, 6.628], [5.516, 7.79, 17.077], [5.4, 8.801, 9.743], [2.605, 4.592, 11.269], [5.628, 0.192, 17.24], [0.559, 6.25, 8.442], [9.084, 4.483, 5.674], [4.556, 0.88, 11.509], [1.488, 8.949, 7.245], [4.77, 3.885, 9.414], [8.576, 0.774, 6.094], [6.12, 1.372, 5.412], [6.996, 5.216, 7.375], [7.029, 0.372, 6.349], [2.335, 6.08, 10.721], [2.605, 8.134, 6.36], [6.599, 0.377, 7.973], [6.583, 7.89, 5.902], [4.199, 3.678, 15.552], [2.936, 9.112, 19.295], [6.504, 5.575, 22.989], [1.585, 0.327, 21.183], [4.725, 3.984, 18.934], [2.696, 9.074, 21.465], [8.077, 0.142, 17.432], [9.362, 3.825, 20.984], [5.656, 5.768, 18.729], [2.169, 5.539, 17.492], [3.044, 7.551, 17.336], [8.321, 3.217, 14.856], [4.062, 2.077, 22.953], [1.663, 2.213, 17.808], [0.11, 0.323, 22.57], [4.115, 0.327, 20.989], [9.311, 2.076, 22.944], [2.699, 2.076, 21.474], [7.946, 5.574, 21.461], [9.309, 5.579, 22.94], [6.506, 9.07, 22.99], [0.185, 2.069, 19.239], [1.253, 2.075, 22.997], [5.361, 0.321, 22.574], [4.113, 3.824, 20.99], [3.681, 5.638, 16.127], [5.561, 9.146, 19.165], [6.832, 3.822, 21.182], [4.479, 7.44, 18.858], [5.36, 7.322, 22.567], [1.153, 8.984, 16.169], [5.36, 3.823, 22.575], [7.948, 2.074, 21.467], [8.614, 5.517, 19.236], [3.074, 5.638, 19.271], [1.583, 3.825, 21.184], [5.859, 3.823, 17.097], [6.901, 1.862, 15.327], [9.36, 7.323, 20.978], [6.832, 0.323, 21.18], [0.657, 6.924, 17.96], [4.209, 1.652, 15.347], [6.893, 1.883, 17.444], [0.108, 3.824, 22.573], [9.501, 0.389, 18.857], [2.696, 5.576, 21.467], [1.252, 5.577, 22.991], [9.364, 0.328, 20.982], [8.602, 3.012, 17.069], [4.11, 7.322, 20.983], [6.505, 2.071, 22.993], [4.24, 0.358, 18.813], [8.103, 2.046, 19.326], [0.168, 0.825, 17.158], [9.43, 3.668, 18.789], [5.456, 2.082, 18.972], [3.29, 3.649, 17.586], [2.879, 1.921, 19.401], [5.796, 7.358, 12.16], [0.107, 7.324, 22.565], [8.128, 9.06, 19.328], [1.579, 7.325, 21.173], [4.062, 9.072, 22.94], [7.946, 9.073, 21.459], [6.625, 5.837, 16.392], [9.4, 9.71, 14.737], [6.83, 7.324, 21.172], [1.254, 9.071, 22.99], [9.302, 7.39, 18.787], [9.312, 9.075, 22.935], [4.061, 5.577, 22.945], [0.69, 4.165, 17.885], [5.092, 5.959, 13.413], [1.76, 0.747, 14.722], [5.527, 0.301, 14.724], [0.22, 10.423, 15.53], [5.83, 4.651, 14.721], [0.118, 9.16, 18.919], [6.847, 9.15, 17.699], [3.642, 7.01, 13.894], [9.19, 7.844, 11.463], [4.191, 7.709, 15.475], [4.024, 9.578, 15.266], [1.669, 2.786, 12.972], [4.002, 2.395, 11.744], [3.632, 4.294, 13.667], [3.156, 0.433, 15.675], [6.803, 9.622, 15.039], [8.232, 5.101, 15.578], [1.953, 3.146, 15.665], [1.58, 8.682, 17.865], [8.024, 9.63, 14.07], [5.866, 7.019, 14.859], [2.824, 0.491, 17.285]]}, "structure_after_r2SCAN": {"cell_angstrom": [10.5, 10.5, 28.0], "elements": "O O Si O O O O Si Si O O Si O O O Si O O Si Si Si O O Si O O O Si O O Si Si O O O O O Si Si O O O Si Si O O Si O O Si O O O O O O O O O Si O Si Si O O O O Si Si O O Si Hf O O O Hf Hf O O O Hf O Hf O Hf Hf O O Hf Hf O O O O Hf O O O O Hf Hf O Hf Hf O O O O O O O O O Hf Hf Hf Hf O O O O O Hf O O Hf O O O O Hf O O O Hf Hf O O O Hf O O O Ti O Ti Ti O O Ti O O Ti O O O O Be O O O Ti Be O O", "tags": "1000101110101100011011011111001100111011010100010001010111100101000010001122121211112122222221222112121221121122111212221221111111121222112212211111111111111111111111", "positions_angstrom": [[7.415, 3.925, 10.23], [0.514, 7.755, 7.801], [7.578, 5.099, 5.84], [5.448, 2.96, 7.194], [9.614, 2.574, 10.494], [6.96, 9.418, 5.623], [1.062, 6.637, 11.462], [8.664, 3.652, 11.286], [2.668, 0.506, 9.309], [1.35, 4.02, 5.255], [9.936, 10.441, 10.943], [0.034, 3.964, 6.24], [1.27, 1.282, 9.597], [5.108, 0.296, 12.9], [3.249, 5.728, 5.486], [6.077, 6.374, 8.094], [7.47, 6.648, 5.266], [9.84, 6.258, 9.48], [10.163, 1.156, 9.89], [3.808, 7.034, 6.25], [5.928, 4.5, 10.346], [8.131, 3.143, 12.703], [5.039, 7.69, 5.421], [1.221, 2.297, 14.267], [3.652, 7.053, 10.732], [7.827, 9.495, 9.916], [5.847, 0.785, 10.424], [5.191, 7.52, 10.683], [6.71, 7.757, 7.527], [0.316, 5.029, 7.431], [6.427, 10.12, 9.446], [3.034, 3.49, 12.265], [4.504, 6.445, 7.624], [2.979, 3.756, 7.327], [7.994, 7.466, 17.062], [3.362, 0.058, 10.716], [9.384, 5.085, 11.655], [4.164, 3.02, 8.151], [9.976, 6.482, 11.081], [10.122, 2.232, 14.49], [4.05, 3.232, 5.003], [1.996, 6.02, 9.105], [5.555, 2.891, 5.588], [8.71, 9.393, 11.288], [9.461, 0.794, 8.434], [3.743, 1.508, 8.559], [9.966, 0.881, 6.904], [7.849, 9.779, 12.552], [0.534, 10.145, 6.592], [2.902, 4.169, 5.736], [2.411, 9.718, 8.331], [6.024, 6.188, 9.724], [6.595, 4.036, 5.076], [5.462, 4.765, 11.81], [0.008, 2.388, 6.628], [5.538, 7.724, 16.861], [5.406, 8.797, 9.707], [2.661, 4.57, 11.134], [5.62, 0.199, 16.976], [0.559, 6.25, 8.442], [9.084, 4.483, 5.674], [4.592, 0.851, 11.477], [1.488, 8.949, 7.245], [4.79, 3.891, 9.387], [8.576, 0.774, 6.094], [6.12, 1.372, 5.412], [6.996, 5.216, 7.375], [7.029, 0.372, 6.349], [2.366, 6.079, 10.674], [2.605, 8.134, 6.36], [6.599, 0.377, 7.973], [6.583, 7.89, 5.902], [4.241, 3.619, 15.377], [2.981, 9.057, 19.065], [6.553, 5.525, 22.748], [1.634, 0.277, 20.942], [4.754, 3.942, 18.714], [2.745, 9.024, 21.224], [8.09, 0.12, 17.219], [9.411, 3.775, 20.743], [5.7, 5.729, 18.526], [2.191, 5.494, 17.266], [3.071, 7.514, 17.105], [8.296, 3.207, 14.685], [4.111, 2.027, 22.712], [1.686, 2.158, 17.58], [0.159, 0.274, 22.329], [4.164, 0.278, 20.748], [9.36, 2.027, 22.703], [2.748, 2.027, 21.232], [7.995, 5.524, 21.22], [9.358, 5.53, 22.699], [6.554, 9.02, 22.748], [0.216, 2.009, 18.989], [1.302, 2.025, 22.756], [5.41, 0.271, 22.333], [4.162, 3.774, 20.748], [3.764, 5.582, 15.959], [5.609, 9.121, 18.886], [6.88, 3.772, 20.941], [4.522, 7.402, 18.629], [5.408, 7.272, 22.326], [1.213, 8.904, 15.893], [5.409, 3.773, 22.334], [7.997, 2.024, 21.225], [8.661, 5.476, 18.99], [3.114, 5.592, 19.034], [1.631, 3.775, 20.942], [5.911, 3.769, 16.924], [6.897, 1.802, 15.147], [9.409, 7.274, 20.736], [6.881, 0.273, 20.938], [0.702, 6.9, 17.728], [4.198, 1.597, 15.187], [6.92, 1.856, 17.273], [0.156, 3.775, 22.331], [9.53, 0.33, 18.617], [2.745, 5.526, 21.226], [1.301, 5.527, 22.75], [9.413, 0.278, 20.741], [8.629, 2.968, 16.852], [4.159, 7.272, 20.742], [6.554, 2.021, 22.752], [4.268, 0.313, 18.578], [8.146, 2.004, 19.1], [0.19, 0.74, 16.907], [9.473, 3.629, 18.555], [5.481, 2.029, 18.782], [3.321, 3.588, 17.372], [2.909, 1.867, 19.161], [5.858, 7.33, 12.093], [0.156, 7.274, 22.323], [8.182, 9.01, 19.076], [1.628, 7.275, 20.931], [4.111, 9.023, 22.698], [7.995, 9.024, 21.218], [6.658, 5.794, 16.221], [9.39, 9.601, 14.6], [6.879, 7.274, 20.931], [1.303, 9.022, 22.748], [9.348, 7.346, 18.544], [9.36, 9.025, 22.693], [4.109, 5.527, 22.703], [0.729, 4.123, 17.683], [5.135, 5.906, 13.291], [1.765, 0.73, 14.493], [5.58, 0.271, 14.689], [0.265, 10.329, 15.294], [5.897, 4.554, 14.56], [0.169, 9.116, 18.681], [6.892, 9.111, 17.386], [3.664, 6.965, 13.728], [9.247, 7.854, 11.475], [4.212, 7.665, 15.298], [4.026, 9.525, 15.101], [1.657, 2.793, 12.793], [4.031, 2.364, 11.671], [3.646, 4.273, 13.535], [3.155, 0.376, 15.46], [6.822, 9.506, 15.079], [8.274, 5.083, 15.413], [1.946, 3.106, 15.478], [1.63, 8.676, 17.618], [7.987, 9.518, 14.022], [5.907, 6.953, 14.685], [2.812, 0.396, 17.071]]}, "run_times": ["melt and quench of 2 cells with the learned potential PET-MAD, 64 runs (166 atoms): 2,324 to 5,666 s each on 4 vCPUs (AMD EPYC, Intel Xeon).", "r²SCAN relaxation, 128 runs (166 atoms): 115 to 806 s each on 16 vCPUs (AMD EPYC, Intel Xeon).", "HSE06 single point, 4 runs (166 atoms): 637 to 804 s each on 16 vCPUs (AMD EPYC, Intel Xeon)."]}